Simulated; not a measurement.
{"formula": "FeTaO4", "space_group": "Cmm2", "property": "refractive index and optical absorption", "method": {"name": "r²SCAN+U by independent particles, moved to HSE06's gap, without excitons, local fields, phonons or spin–orbit coupling", "program": "dft", "known_error": "We have no test on magnets, and in our tests on 54 other crystals with direct gaps over 1.2 eV, it missed the refractive index measured below the gap by 3% on average."}, "notes": ["In a magnet one shift for all transitions is crude, and those within an ion's own shell, which colour many such crystals, are missing.", "The onsets share the error of HSE06's gap. In our tests on 44 magnetic insulators of 3d metals, HSE06 missed the measured gap, mostly an edge of absorption, by 0.7 eV on average, and was usually too wide.", "The remaining notes are on the crystal's structure and ground state.", "In our tests on oxides, the gap in r²SCAN with a U missed measured ones by 0.5 eV on average, and was about as often too wide as too narrow.", "r²SCAN+U can choose the wrong magnetic order, or give one to a crystal that really has none."], "caution": "The crystal's structure or ground state is in some doubt; see the notes after the results.", "structure": {"cell": {"a": 6.588, "b": 6.646, "c": 9.163}, "sites": [["Fe", "2a", 0, 0, 0], ["Fe", "2a", 0, 0, 0.3242], ["Fe", "2b", 0, 0.5, 0.4948], ["Ta", "2a", 0, 0, 0.6532], ["Ta", "2b", 0, 0.5, 0.1744], ["Ta", "2b", 0, 0.5, 0.8337], ["O", "4d", 0.1985, 0, 0.5007], ["O", "4d", 0.1984, 0, 0.8253], ["O", "4d", 0.2004, 0, 0.1602], ["O", "4e", 0, 0.3007, 0.6689], ["O", "4e", 0, 0.3021, 0.3271], ["O", "4e", 0, 0.3067, 0.9946]], "relaxed_in": "r²SCAN+U (U = 2.5 eV on Fe)", "starting_structure": "a calculated one from the Alexandria database"}, "values": {"refractive_index_at_long_wavelengths": 2.25, "electronic_permittivity": 5.06, "refractive_index_at_589_nm": 2.34, "refractive_index_at_589_nm_by_polarisation": {"along a": 2.36, "along b": 2.26, "along c": 2.4}, "birefringence_at_long_wavelengths": 0.131, "birefringence_at_589_nm": 0.14, "abbe_number": 18, "onset_of_direct_absorption_at_1_per_μm_eV": 3.71, "onset_above_band_gap_eV": 0.33, "onset_of_direct_absorption_at_10_per_μm_eV": 3.91, "direct_absorption_at_589_nm_per_μm": 0, "efficiency_of_an_ideal_solar_cell_0.5_μm_thick_by_direct_absorption_percent": 0.5}, "ground_state": {"method": "r²SCAN+U", "program": "dft", "energy_above_hull_meV_per_atom": 17, "magnetic_order": "ferrimagnetic", "kind_of_order_is_decided_in_this_method": false}, "notes_on_the_results": {"notes": ["Every transition is moved up by 1.01 eV, which makes the least direct gap 3.43 eV, as in HSE06. The band gap in HSE06 is 3.38 eV, and without a phonon or the flip of a spin nothing is absorbed between the two.", "The transition across r²SCAN+U's least direct gap, at Γ, is forbidden or nearly so: its Kane energy 2|p|²/m is under 0.01 eV. The first transition at that point whose mean Kane energy is 1 eV or more lies 1.05 eV higher.", "The polarisations' onsets lie close together: their spread, from where one reaches 1 per μm to where all do, is 0.02 eV.", "Up to 10 eV, the mean ε₂, smoothed by 0.1 eV, has a peak of 6.9 at 6.4 eV.", "The remaining notes are on the crystal's structure and ground state.", "The crystal lies 17 meV per atom above another structure of this formula, one from the Materials Project in space group P2/c.", "The magnetic order is undecided, since the lowest states are too close to rank with confidence.", "The gap depends on the order: in r²SCAN+U and on the same k-points, another state, with opposed spins and no net moment, has a gap that is 0.10 eV wider."]}, "run_times": {"this_property": ["HSE06 single point with band energies (18 atoms, 75 k-points, bands at 7 k-points, spin-polarised): 55 s on 16 vCPUs (AMD EPYC).", "r²SCAN+U single point with independent-particle optics (18 atoms, 196 k-points, 98-point k-mesh for the optics, 160 bands, k·p interpolation between the k-points, spin-polarised): 60 s on 16 vCPUs (AMD EPYC).", "r²SCAN+U single point with independent-particle optics (18 atoms, 196 k-points, 1 k-point for the optics, 55 empty bands, spin-polarised): 49 s on 16 vCPUs (AMD EPYC).", "Together these used 44 vCPU-minutes."]}}